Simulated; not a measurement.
{"material": "Be(0001) on SrF₂(111) (fluorite structure)", "family": "metal films on oxides and halides", "design": {"metal": "Be(0001)", "substrate": "SrF2(111)"}, "interface": "Be(0001) on SrF₂(111) (fluorite structure)", "metal_structure": "hcp", "model": "A clean film on a clean face, at 0 K. It is strained to a common cell with at least six of its atoms to a layer, and never to a smaller one or a multiple of that, even where the two lattices match, so it usually meets the face at many different sites. The work of adhesion is the work to part them, or twice the metal's surface energy if that is less. The contact angle follows from it by the Young–Dupré equation.", "method": "r²SCAN+rVV10 with PAW at 450 eV, in the DFT code. The learned potential PET-MAD searched for the face's reconstruction and the film's placing, and DFT relaxed the lowest that it found, with the ceramic's lower half held and the film's outer layers rigid. There is no dipole correction. Each material's crystal and surface energy, and an insulator's band edges, were calculated once beforehand, and aren't among this design's timed runs.", "check_against_measurements": {"summary": "The work of adhesion was compared with published wetting, mostly read at second hand (Harding 1970, Ogino 1973, Li 1992, Gladkikh 2015, and others). Nearly all is of liquid drops, whose works were divided by 0.78, the median ratio of the liquids' measured tensions to the calculated surface energies. On 46 pairs, changes were 0.73 J/m² off, against 0.84 for predicting none, but changes of substrate alone were no better than predicting none, and Fe, Co and Ni on silica came out about 1 J/m² too low. So the least change is supported only for a change of metal. A single contact angle, fitted to all pairs, does better, at 0.60. Pairs that reacted in the laboratory were left out, though some are allowed here, such as Ti on MgO. The angle was not scored, and the height and the barrier are unchecked. Three pairs that were found later, on Y₂O₃ and BaTiO₃, were missed by 0.4 to 0.6 J/m², and leave those figures nearly as they are. Only 16 of the listed crystals were compared, so the rest are unchecked, as are films of Sb, Bi and compounds.", "properties": {"work of adhesion": {"bar": "missed, with an error in a change of 0.73 J/m² where at most 0.45 was allowed, and 73% of signs right where 80% were needed", "least_change_taken_as_resolved": "0.8 J/m²"}}, "failed": {"a work of adhesion's change between two substrates": "an error in a change of 0.68 J/m², against a bar of 0.45 and 0.60 for predicting no change"}}, "work_of_adhesion_J_per_m2": 0.48, "work_to_part_J_per_m2": 0.48, "work_to_part_before_sides_relax_J_per_m2": 1.01, "work_to_part_by_PET_MAD_J_per_m2": 0.3, "given_back_as_sides_relax_J_per_m2": {"film": 0.37, "ceramic": 0.17}, "contact_angle_degrees": 140, "metal_surface_energy_J_per_m2": 1.99, "ceramic_surface_energy_mean_of_both_faces_J_per_m2": 0.53, "first_layer_above_highest_ceramic_atom_angstrom": 2.15, "first_layer_to_nearest_ceramic_atom": {"Be–F": {"least_angstrom": 1.62, "mean_angstrom": 2.91, "film_atoms": 13, "film_atoms_near_the_least": 2, "near_means_within_angstrom": 0.35}, "Be–Sr": {"least_angstrom": 3.36, "mean_angstrom": 3.59, "film_atoms": 13, "film_atoms_near_the_least": 9, "near_means_within_angstrom": 0.35}}, "in_the_top_angstrom_of_a_cell_of_the_bare_face": "1 F and 1 Sr", "area_angstrom2": 57.5, "film_principal_strains": [0.0002, 0.0002], "angle_as_laid_between_film_shortest_in_plane_bond_and_face_shortest_repeat_degrees": 13.9, "k_mesh": [4, 4, 1], "electron_barrier_with_HSE06_edges_eV": 3.73, "ceramic_HSE06_gap_on_its_mesh_eV": 9.11, "barrier_range_over_the_middle_atoms_eV": 0.29, "barrier_definition": "The bulk's HSE06 conduction edge, lined up on the electrostatic potential at the slab's middle atoms, less the slab's r²SCAN+rVV10 Fermi level. The range is the span of those atoms' line-ups. That span is between single sites of a thin, relaxed slab, and isn't the mean's error. In 173 test designs the innermost atoms alone moved the mean by at most about 0.25 eV.", "bulk_HSE06_and_r2SCAN_edges_seconds_on_16_CPUs": 8, "structure_relaxed_by_PET_MAD": {"cell_angstrom": [[8.151, 0.0, 0.0], [4.075, 7.059, 0.0], [0.0, 0.0, 27.256]], "elements": ["F", "F", "F", "F", "Sr", "Sr", "Sr", "Sr", "F", "F", "F", "F", "F", "F", "F", "F", "Sr", "Sr", "Sr", "Sr", "F", "F", "F", "F", "F", "F", "F", "F", "Sr", "Sr", "Sr", "Sr", "F", "F", "F", "F", "Be", "Be", "Be", "Be", "Be", "Be", "Be", "Be", "Be", "Be", "Be", "Be", "Be", "Be", "Be", "Be", "Be", "Be", "Be", "Be", "Be", "Be", "Be", "Be", "Be", "Be", "Be", "Be", "Be", "Be", "Be", "Be", "Be", "Be", "Be", "Be", "Be", "Be", "Be", "Be", "Be", "Be", "Be", "Be", "Be", "Be", "Be", "Be", "Be", "Be", "Be", "Be"], "positions_angstrom": [[4.082, 2.352, 5.5], [6.12, 5.882, 5.5], [8.157, 2.352, 5.5], [10.195, 5.882, 5.5], [2.042, 1.176, 6.324], [4.08, 4.706, 6.324], [6.117, 1.176, 6.324], [8.155, 4.706, 6.324], [0.005, 0.001, 7.172], [2.043, 3.53, 7.172], [4.081, 0.001, 7.172], [6.118, 3.53, 7.172], [2.039, 1.176, 8.812], [4.077, 4.705, 8.812], [6.114, 1.176, 8.812], [8.152, 4.705, 8.812], [0.0, 0.0, 9.662], [2.038, 3.529, 9.662], [4.075, 0.0, 9.662], [6.113, 3.529, 9.662], [4.082, 2.343, 10.518], [6.121, 5.886, 10.533], [8.146, 2.353, 10.544], [10.187, 5.891, 10.571], [4.152, 7.002, 12.242], [2.125, 3.507, 12.207], [8.075, 7.095, 12.192], [6.026, 3.589, 12.168], [4.108, 2.306, 13.0], [6.164, 5.88, 13.038], [8.079, 2.403, 12.982], [10.19, 5.88, 13.045], [1.932, 1.322, 14.065], [4.228, 4.562, 14.122], [6.121, 1.161, 13.568], [8.171, 4.712, 13.572], [8.933, 5.377, 16.32], [11.085, 5.963, 16.381], [11.761, 8.078, 16.316], [12.37, 10.25, 16.33], [13.285, 6.466, 16.374], [13.98, 8.598, 15.626], [14.526, 10.781, 16.337], [15.516, 6.99, 16.357], [16.128, 9.185, 16.37], [16.694, 11.386, 15.676], [17.669, 7.554, 16.287], [18.326, 9.753, 16.304], [14.851, 4.836, 16.333], [13.309, 11.156, 18.152], [11.423, 4.647, 18.119], [12.053, 6.83, 18.173], [12.678, 8.997, 18.169], [13.614, 5.197, 18.168], [14.237, 7.368, 18.147], [14.877, 9.546, 18.169], [15.805, 5.736, 18.15], [16.426, 7.917, 18.164], [17.066, 10.082, 18.167], [9.848, 6.287, 18.171], [10.483, 8.459, 18.119], [19.254, 10.626, 18.154], [8.911, 5.376, 19.971], [11.105, 5.919, 19.971], [11.732, 8.091, 19.971], [12.359, 10.263, 19.971], [13.299, 6.462, 19.971], [13.926, 8.634, 19.971], [14.553, 10.806, 19.971], [15.494, 7.005, 19.971], [16.121, 9.177, 19.971], [16.748, 11.349, 19.971], [17.688, 7.548, 19.971], [18.315, 9.72, 19.971], [14.867, 4.834, 19.971], [13.299, 11.168, 21.756], [11.418, 4.652, 21.756], [12.045, 6.824, 21.756], [12.672, 8.996, 21.756], [13.613, 5.195, 21.756], [14.24, 7.367, 21.756], [14.867, 9.539, 21.756], [15.807, 5.738, 21.756], [16.434, 7.91, 21.756], [17.061, 10.082, 21.756], [9.851, 6.281, 21.756], [10.478, 8.453, 21.756], [19.256, 10.625, 21.756]]}, "structure_relaxed_by_DFT": {"cell_angstrom": [[8.151, 0.0, 0.0], [4.075, 7.059, 0.0], [0.0, 0.0, 27.256]], "elements": ["F", "F", "F", "F", "Sr", "Sr", "Sr", "Sr", "F", "F", "F", "F", "F", "F", "F", "F", "Sr", "Sr", "Sr", "Sr", "F", "F", "F", "F", "F", "F", "F", "F", "Sr", "Sr", "Sr", "Sr", "F", "F", "F", "F", "Be", "Be", "Be", "Be", "Be", "Be", "Be", "Be", "Be", "Be", "Be", "Be", "Be", "Be", "Be", "Be", "Be", "Be", "Be", "Be", "Be", "Be", "Be", "Be", "Be", "Be", "Be", "Be", "Be", "Be", "Be", "Be", "Be", "Be", "Be", "Be", "Be", "Be", "Be", "Be", "Be", "Be", "Be", "Be", "Be", "Be", "Be", "Be", "Be", "Be", "Be", "Be"], "positions_angstrom": [[4.082, 2.352, 5.5], [6.12, 5.882, 5.5], [8.157, 2.352, 5.5], [10.195, 5.882, 5.5], [2.042, 1.176, 6.324], [4.08, 4.706, 6.324], [6.117, 1.176, 6.324], [8.155, 4.706, 6.324], [0.005, 0.001, 7.172], [2.043, 3.53, 7.172], [4.081, 0.001, 7.172], [6.118, 3.53, 7.172], [2.039, 1.176, 8.812], [4.077, 4.705, 8.812], [6.114, 1.176, 8.812], [8.152, 4.705, 8.812], [0.0, 0.0, 9.662], [2.038, 3.529, 9.662], [4.075, 0.0, 9.662], [6.113, 3.529, 9.662], [4.08, 2.342, 10.484], [6.118, 5.883, 10.496], [8.148, 2.351, 10.514], [10.187, 5.887, 10.542], [4.162, 6.991, 12.182], [2.135, 3.496, 12.16], [8.051, 7.099, 12.147], [6.014, 3.588, 12.126], [4.102, 2.299, 12.978], [6.158, 5.875, 13.015], [8.08, 2.392, 12.955], [10.198, 5.869, 13.019], [1.915, 1.325, 14.042], [4.249, 4.547, 14.08], [6.119, 1.144, 13.433], [8.176, 4.708, 13.437], [8.934, 5.375, 16.314], [11.082, 5.967, 16.374], [11.757, 8.082, 16.32], [12.37, 10.249, 16.33], [13.285, 6.462, 16.377], [13.983, 8.595, 15.639], [14.525, 10.783, 16.34], [15.521, 6.98, 16.35], [16.131, 9.184, 16.372], [16.695, 11.39, 15.668], [17.672, 7.554, 16.287], [18.329, 9.749, 16.303], [14.854, 4.839, 16.338], [13.304, 11.16, 18.153], [11.424, 4.653, 18.109], [12.05, 6.832, 18.172], [12.674, 8.997, 18.165], [13.613, 5.196, 18.158], [14.242, 7.37, 18.132], [14.871, 9.546, 18.154], [15.8, 5.736, 18.154], [16.424, 7.917, 18.162], [17.061, 10.085, 18.158], [9.845, 6.286, 18.175], [10.478, 8.46, 18.119], [19.252, 10.621, 18.153], [8.908, 5.379, 19.97], [11.103, 5.922, 19.97], [11.73, 8.094, 19.97], [12.357, 10.266, 19.97], [13.297, 6.465, 19.97], [13.924, 8.637, 19.97], [14.551, 10.809, 19.97], [15.491, 7.008, 19.97], [16.118, 9.18, 19.97], [16.745, 11.352, 19.97], [17.686, 7.551, 19.97], [18.313, 9.723, 19.97], [14.864, 4.836, 19.97], [13.297, 11.171, 21.755], [11.416, 4.655, 21.755], [12.043, 6.827, 21.755], [12.67, 8.999, 21.755], [13.61, 5.198, 21.755], [14.238, 7.37, 21.755], [14.864, 9.542, 21.755], [15.805, 5.741, 21.755], [16.432, 7.913, 21.755], [17.059, 10.085, 21.755], [9.849, 6.284, 21.755], [10.476, 8.456, 21.755], [19.253, 10.628, 21.755]]}, "notes_on_the_results": {"warnings": ["The ceramic's top, from which the height is taken, is at its highest F, and 0.26 Å above the bare face's. Of the atoms in its outer 1 Å, 2 of 4 F have risen by 0.22 to 0.26 Å and 2 of 4 F have sunk by 0.39 Å. The rest have kept their heights within 0.1 Å."]}, "run_times": ["search of a film's placings with PET-MAD (88 atoms): 91 s on 16 vCPUs (AMD EPYC).", "r²SCAN+rVV10 relaxation of a slab, 5 runs (36 to 88 atoms): 36 to 151 s each on 16 vCPUs (AMD EPYC, Intel Xeon).", "r²SCAN+rVV10 levels of a slab (88 atoms): 36 s on 16 vCPUs (AMD EPYC)."]}